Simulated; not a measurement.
{"formula": "CuS", "space_group": "P6_3/mmc", "property": "relaxed structure and ground state", "method": {"name": "PBE", "program": "VASP 6.6.1", "in_general": "The crystal is relaxed with density functional theory in VASP, a plane-wave PAW code, using PBE, a GGA functional, with spin. DFT starts from a learned potential's guess (PET-MAD or PET-OMat) where that lies near the starting structure, and from the starting structure too where the guess goes far. A few collinear magnetic orders are tried wherever a moment survives, and the relaxation keeps the starting symmetry unless such an order lowers it. All this is at 0 K, for perfectly ordered crystals, without zero-point energy, spin–orbit coupling, a Hubbard U or long-range dispersion forces. VASP gives the energies, forces and stresses, and our own optimiser moves the atoms and the cell, with the stress corrected for the finite cutoff."}, "structure": {"cell": {"a": 3.806, "c": 16.527}, "sites": [["Cu", "2c", "1/3", "2/3", 0.25], ["Cu", "4f", "1/3", "2/3", 0.6069], ["S", "2d", "1/3", "2/3", 0.75], ["S", "4e", 0, 0, 0.0641]], "relaxed_in": "PBE", "starting_structure": "a measured one from the Crystallography Open Database", "before_relaxation": {"space_group": "P6_3/mmc", "cell": {"a": 3.796, "c": 16.382}, "sites": [["Cu", "2c", "1/3", "2/3", 0.25], ["Cu", "4f", "1/3", "2/3", 0.6072], ["S", "2d", "1/3", "2/3", 0.75], ["S", "4e", 0, 0, 0.0637]]}}, "values": {"volume_Å3_per_atom": 17.28, "density_g_per_cm3": 4.59, "formation_energy_eV_per_atom": -0.201, "band_gap_eV": 0.0, "magnetic_order": "none"}, "measured": ["Measured at an unlisted temperature: a = 3.796 Å and c = 16.382 Å (Ohmasa et al., Mineralogical Journal, 1977; COD 9009723). The relaxed volume is 1.4% larger. In the measured cell, the relaxed fractional coordinates put every atom within 0.01 Å of its measured place."], "notes_on_the_results": {"notes": ["Relaxed CuS: space group P6_3/mmc, 12 atoms in the primitive cell, 17.28 Å³ per atom, 4.59 g/cm³", "Neighbours: Cu1 has 3 S at 2.20 Å [CuS₃ trigonal plane]. Cu2 has 4 S (3 at 2.31 and 1 at 2.37 Å) [CuS₄ tetrahedron]. S1 has 5 Cu (3 at 2.20 and 2 at 2.37 Å). S2 has 1 S at 2.12 Å and 3 Cu at 2.31 Å. The shortest Cu–Cu distance is 3.23 Å.", "Formation energy: −0.201 eV per atom, from fcc Cu (space group Fm-3m) and orthorhombic S₈ (space group Fddd).", "Magnetism: no moments. No lower state came from starting with parallel spins.", "Band gap (PBE): none, so it is a metal. Its electrons could fill whole bands, but these overlap the next by at least 1.58 eV. The density of states at the Fermi level, averaged over about 0.1 eV, is 0.30 per eV per atom."]}, "run_times": {"this_calculation": ["VASP, PBE single point, 4 runs (12 atoms): from 50 s (363 k-points) to 76 s (162 k-points, spin-polarised, light settings) on 16 vCPUs, summing to 3.9 min.", "The learned potential PET-OMat, finite-difference Hessian to precondition DFT's relaxation (12 atoms): 10 s on 4 vCPUs (Intel Xeon).", "VASP, PBE relaxation (12 atoms, 128 k-points, 2 steps): 96 s on 16 vCPUs (AMD EPYC).", "VASP, PBE single point with band energies (12 atoms, 300 k-points, bands at 78 k-points): 97 s on 16 vCPUs (AMD EPYC).", "Together these used 1.9 vCPU-hours."]}}